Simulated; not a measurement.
{"formula": "ThAu2Hg", "space_group": "Fm-3m", "property": "orbital make-up of the electronic states", "method": {"name": "r²SCAN, with Löwdin's projections of the states", "program": "our DFT code", "known_error": "In our tests on 61 crystals, our DFT code and VASP agreed within 0.05 eV on a centre and 1 point on a share nine times in ten, but another choice of orbitals often changes a share by 10 to 60% of itself, and typically moves a centre by 0.1 eV, or by 0.3 for an early metal's d and 0.7 for a metal's p."}, "notes": ["Our DFT code projects the states on free atoms' orbitals, made orthogonal by Löwdin's method, and our own script averages over energy, so counts and shares are approximate.", "A shell's centre is the mean energy of the middle 80% of its filled states, over all its element's atoms, and its marks are the means around their 10% and 90% points. Its count includes its share of the bonds, so a formally empty shell has one too.", "Energies are from the Fermi level, and states are counted down to −12 eV, or −17 for Th 6d and Hg 5d. A shell may have gaps between its marks, so its centre is a mean and needn't be a level. Weight in a distant band can pull a mark far out, and the centre too.", "Densities of states are of both spins, and are converged to about 5%, except beside narrow peaks and in dips. Those at the Fermi level are averaged over about 0.1 eV, so beside a steep edge they take in its tail.", "The rest of the states lies in shells that aren't named, such as most elements' outer s, or in no orbital, as between the atoms. Most metals' empty p shells aren't projected on, so their neighbours' counts and shares take in part of that weight.", "The d shell of Th is wide enough to take in part of the neighbours' states, so its weight in the filled states and at the Fermi level can be too high.", "The f shell of Th is empty in the free atom, so its count is mixed in from other states, and its weight in the filled states and at the Fermi level depends much on the projection."], "structure": {"cell": {"a": 7.12}, "sites": [["Th", "4a", 0, 0, 0], ["Au", "8c", 0.25, 0.25, 0.25], ["Hg", "4b", 0.5, 0.5, 0.5]], "relaxed_in": "r²SCAN", "starting_structure": "a calculated one from the Alexandria database"}, "values": {"filled_shells": {"Th 6d": {"electrons_per_atom": 3.2, "centre_eV": -2.97, "lower_mark_eV": -6.6, "upper_mark_eV": -0.3}, "Th 5f": {"electrons_per_atom": 0.6, "centre_eV": -2.5, "lower_mark_eV": -5.7, "upper_mark_eV": -0.2}, "Au 5d": {"electrons_per_atom": 9.5, "centre_eV": -4.85, "lower_mark_eV": -5.9, "upper_mark_eV": -3.9}, "Hg 5d": {"electrons_per_atom": 9.9, "centre_eV": -7.66, "lower_mark_eV": -7.9, "upper_mark_eV": -6.4}}, "states_at_the_fermi_level_per_eV_per_atom": 0.51, "mean_states_per_eV_per_atom_in_ranges_from_the_fermi_level": {"−1.5 to 0 eV": 0.41, "−0.3 to 0 eV": 0.63, "0 to 0.3 eV": 0.45, "0 to 1.5 eV": 0.53}, "shares_at_the_fermi_level_percent": {"Th 6d": 47, "Th 5f": 13, "Au 5d": 7, "Hg 5d": 1, "the rest": 32}, "states_at_the_fermi_level_per_eV_per_atom_of_its_element": {"Th 6d": 0.96, "Th 5f": 0.27, "Au 5d": 0.069, "Hg 5d": 0.016}}, "ground_state": {"method": "r²SCAN", "program": "our DFT code", "energy_above_hull_meV_per_atom": 10, "magnetic_order": "none"}, "notes_on_the_results": {"notes": ["Within 1.5 eV of the Fermi level the density of states, per eV and atom and averaged over about 0.1 eV, is highest (0.95) at +1.40 eV. Within 1.5 eV of the Fermi level it is lowest (0.21) at −1.20 eV.", "These states are calculated without spin–orbit coupling, which would split Au 5d, Hg 5d, Th 5f and Th 6d.", "The remaining notes are on the crystal's structure and ground state.", "The crystal lies 10 meV per atom above another structure of this formula, one from our own calculations in space group Cmcm."]}, "run_times": {"this_property": ["Our DFT code, r²SCAN single point with density of states (4 atoms, 9×9×9 k-mesh, 16×16×16 k-mesh for the density of states): 16 s on 4 vCPUs (Intel Xeon)."]}}